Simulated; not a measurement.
{"formula": "Mg3Ni2In7", "space_group": "Cmmm", "property": "electric field gradients and quadrupole couplings", "method": {"name": "r²SCAN", "program": "dft", "known_error": "In our tests on 74 crystals, 83 quadrupole couplings of various elements lay typically 10% from the measured ones, and within 25% four times in five, though small ones can be far off."}, "notes": ["The gradients are for atoms at rest. Vzz is the tensor's principal value of largest size. A coupling is the size of eQVzz/h, for the isotope's tabulated quadrupole moment Q (Stone, IAEA, INDC(NDS)-0833, 2021). A site's number counts its element's sites in the structure's order.", "Spin–orbit coupling is left out, which can move the gradients at and beside In. In our tests it moved some heavy elements' by next to nothing, and Bi's in Bi₂Se₃ by over half."], "caution": "Some of these results are doubtful; see the notes after them.", "structure": {"cell": {"a": 4.425, "b": 26.096, "c": 4.44}, "sites": [["Mg", "2a", 0, 0, 0], ["Mg", "4j", 0, 0.2055, 0.5], ["Ni", "4i", 0, 0.1444, 0], ["In", "2c", 0.5, 0, 0.5], ["In", "4i", 0, 0.297, 0], ["In", "4i", 0, 0.412, 0], ["In", "4j", 0, 0.0919, 0.5]], "relaxed_in": "r²SCAN", "starting_structure": "a calculated one from the Alexandria database"}, "values": {"sites": {"Mg1": {"Vzz_1e21_V_per_m2": 0.49, "asymmetry": 0.23, "isotope": "25Mg", "quadrupole_coupling_size_MHz": 2.38, "highest_NQR_line_MHz": 0.706}, "Mg2": {"Vzz_1e21_V_per_m2": 1.01, "asymmetry": 0.42, "isotope": "25Mg", "quadrupole_coupling_size_MHz": 4.88, "highest_NQR_line_MHz": 1.42}, "Ni": {"Vzz_1e21_V_per_m2": null}, "In1": {"Vzz_1e21_V_per_m2": 2.14, "asymmetry": 0.87, "Vzz_axis": "along b", "isotope": "115In", "quadrupole_coupling_size_MHz": 40.0, "highest_NQR_line_MHz": 6.24}, "In2": {"Vzz_1e21_V_per_m2": -13.0, "asymmetry": 0.2, "Vzz_axis": "along a", "isotope": "115In", "quadrupole_coupling_size_MHz": 244, "highest_NQR_line_MHz": 40.5}, "In3": {"Vzz_1e21_V_per_m2": -12.1, "asymmetry": 0.95, "Vzz_axis": "along a", "isotope": "115In", "quadrupole_coupling_size_MHz": 226, "highest_NQR_line_MHz": 34.7}, "In4": {"Vzz_1e21_V_per_m2": 14.0, "asymmetry": 0.66, "Vzz_axis": "along a", "isotope": "115In", "quadrupole_coupling_size_MHz": 262, "highest_NQR_line_MHz": 42.0}}}, "ground_state": {"method": "r²SCAN", "program": "dft", "energy_above_hull_meV_per_atom": 61, "magnetic_order": "none"}, "notes_on_the_results": {"notes": ["In 10²¹ V/m², Vzz comes out as −0.25 (asymmetry 0.94) at Ni. That isn't given as a value, since it changes much with the k-points.", "At In1, a coarser mesh of k-points changes the gradient by 17%.", "By Löwdin's projections, In2's p orbital along the axis of Vzz holds 0.95 electrons, and the two across it 0.81 each on average; In3's p orbital along the axis of Vzz holds 0.84 electrons, and the two across it 0.68 each on average; In4's p orbital along the axis of Vzz holds 0.58 electrons, and the two across it 0.84 each on average. These counts move charge from anions to cations, so they compare only between sites with like neighbours, and to about 0.03 electron. In our tests such counts followed large changes of a gradient, but not always those of about 10%.", "At Mg1 and Mg2, a coarser mesh of k-points may change the gradient by up to a quarter, or by 0.04 × 10²¹ V/m² where it is small.", "Where the asymmetry is near 1, Vzz's sign and axis say little."]}, "run_times": {"this_property": ["r²SCAN single point with electric field gradients, 2 runs (12 atoms): 15 s (495 k-points) and 23 s (720 k-points) on 16 vCPUs (Intel Xeon).", "r²SCAN single point (12 atoms, 495 k-points): 23 s on 16 vCPUs (Intel Xeon).", "Together these used 16 vCPU-minutes."]}}